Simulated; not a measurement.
{"series": "The size of Cu on a site of Co in metals", "what_changes": "the host", "about": "These values are gathered from the members' own records, and the series may have further members that aren't given here. A pair of members is compared in the methods that have both. The methods disagree on it if two put it in opposite orders, each by more than any stated margin, and it's otherwise too close to tell if one is within that margin. Signs are counted likewise. A percentage is null where the mean size is within the margin. Agreement between methods doesn't show that they're right.", "quantities": [{"quantity": "the relaxation volume, in Å³", "methods_and_checks": ["Plane-wave PAW DFT, from supercells' stresses, with each method on its own lattice. On about 4×4×4 k-points the main method (PBEsol, or RPBE in Fe, Co and Ni) missed 63 measured volumes of solutes and vacancies in elemental metals by just over 25% of their mean size on average, with every clear sign right, which narrowly fails a mark that was set beforehand. It was worst in iron and for both vacancies that were checked, whose contractions came out about twice the measured ones. No compound was checked. The series' departures from straight lines depend on the k-mesh, and are unsure."], "members": [{"member": "B20 CoSi", "PBEsol": 2.6, "r²SCAN": 2.6, "RPBE": 2.8}, {"member": "fluorite-type CoSi2", "PBEsol": 3.2, "r²SCAN": 3.2, "RPBE": 3.7}], "agreement": {"margin": 0.7, "all methods": {"on_each_member's_sign": {"agree": 2, "disagree": 0}, "on_each_pair's_order": {"agree": 0, "disagree": 0, "too_close_to_tell": 1}}, "r²SCAN against PBEsol": {"on_each_member's_sign": {"agree": 2, "disagree": 0}, "on_each_pair's_order": {"agree": 0, "disagree": 0, "too_close_to_tell": 1}, "mean_difference": 0.0, "mean_absolute_difference_as_percent_of_the_mean_size": 0.0, "mean_absolute_difference_in_changes_between_members_as_percent_of_their_mean_size": null}, "RPBE against PBEsol": {"on_each_member's_sign": {"agree": 2, "disagree": 0}, "on_each_pair's_order": {"agree": 0, "disagree": 0, "too_close_to_tell": 1}, "mean_difference": 0.35, "mean_absolute_difference_as_percent_of_the_mean_size": 12.1, "mean_absolute_difference_in_changes_between_members_as_percent_of_their_mean_size": null}}}]}